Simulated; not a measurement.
{"formula": "Bi2MgPtO6", "space_group": "P2_1/c", "property": "elastic stiffness", "method": {"name": "r²SCAN, from the stresses under strains of about 1% with the atoms relaxed, at 0 K", "program": "dft", "known_error": "In our tests of r²SCAN on semiconductors and insulators without moments, the bulk modulus was typically 6% from the measured one (167 crystals), and the shear modulus 4%, mostly too high (57)."}, "notes": ["The constants are the independent ones, in Voigt's notation, with x along a and y in the plane of a and b.", "The first three moduli are a polycrystal's, as Hill's means of Reuss's and Voigt's bounds, and they give the sound speeds and the Debye temperature. The hydrostatic bulk modulus is a single crystal's, in the limit of zero pressure. The minimum conductivity is Cahill's estimate of what vibrations alone would carry in the same solid fully disordered, at high temperature, and isn't the crystal's.", "An elastically stable crystal can still have unstable vibrations.", "The values leave out spin–orbit coupling.", "The remaining notes are on the crystal's structure and ground state.", "In our tests on compounds of Rh, Ir, Pd, Pt or Au with oxygen or a halogen, the gap in r²SCAN was typically 30 to 50% narrower than HSE06's, which may itself be too wide.", "With spin–orbit coupling a gap in r²SCAN is usually too narrow, so it needn't be nearer the real one than the gap without."], "values": {"bulk_modulus_GPa": 103, "shear_modulus_GPa": 62.5, "young_modulus_GPa": 156, "poisson_ratio": 0.25, "elastically_stable": true, "elastic_constants_GPa": {"C11": 203, "C12": 76.4, "C13": 51.2, "C22": 158, "C23": 67.0, "C33": 179, "C44": 75.6, "C55": 67.0, "C66": 60.8, "C15": -11.7, "C25": -4.1, "C35": 3.6, "C46": -0.5}, "density_g_per_cm3": 9.68, "hydrostatic_bulk_modulus_GPa": 103, "bulk_modulus_bounds_GPa": [103, 103], "shear_modulus_bounds_GPa": [61.3, 63.7], "universal_anisotropy_index": 0.2, "bulk_over_shear_modulus": 1.65, "young_moduli_along_x_y_z_GPa": [162, 115, 148], "linear_compressibilities_along_x_y_z_per_TPa": [2.74, 3.56, 3.45], "longitudinal_sound_speed_km_per_s": 4.39, "transverse_sound_speed_km_per_s": 2.54, "mean_sound_speed_km_per_s": 2.82, "debye_temperature_K": 361, "minimum_lattice_thermal_conductivity_W_per_m_K": 0.97}, "structure": {"cell": {"a": 5.541, "b": 5.76, "c": 9.509, "beta": 123.99}, "sites": [["Bi", "4e", 0.2332, 0.0658, 0.7281], ["Mg", "2a", 0, 0, 0], ["Pt", "2d", 0.5, 0, 0.5], ["O", "4e", 0.1632, 0.0387, 0.2563], ["O", "4e", 0.2076, 0.6806, 0.0215], ["O", "4e", 0.3447, 0.2259, 0.0615]], "relaxed_in": "r²SCAN", "starting_structure": "a calculated one from the Alexandria database"}, "ground_state": {"method": "r²SCAN", "program": "dft", "energy_above_hull_meV_per_atom": 20, "magnetic_order": "none"}, "run_times": {"this_property": ["r²SCAN relaxation in a fixed cell for the elastic constants, 9 runs (20 atoms, 72 k-points): from 7 s (1 step) to 29 s (6 steps) on 16 vCPUs (AMD EPYC), summing to 2.9 min."]}}